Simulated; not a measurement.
{"material": "amorphous SiO₂/largely crystalline HfO₂ with an oxide layer of 75% Sn and 25% Sr", "family": "dipole layers between amorphous silica and largely crystalline hafnia", "design": {"dopant": "Sr", "codopant": "Sn", "share": 75}, "added_cations_1e14_per_cm2": {"Sn": 5.44, "Sr": 1.81}, "method": "Learned potentials made this structure. NEP89 quenched the two films, and PET-MAD relaxed them, and then, with every mass set to 25 u, melted the middle of the stack at 5000 K, held it at 3200 K for 4.5 ps, cooled it to 1400 K in 9 ps and then to 100 K, and relaxed it. r²SCAN at 500 eV (PAW, Γ point, dipole correction) then relaxed it for up to 12 steps, towards 0.12 eV/Å. Atoms tagged 0 stayed where the potentials put them, and those tagged 2 moved as one body. The undoped stacks' and crystalline oxides' values were calculated beforehand in the DFT code, with the same PAW files. A threshold shift is the vacuum step of a blank, which is the same stack with a layer of HfO₂, less this stack's.", "check_against_measurements": "This method missed its check: for six elements, differences between mean shifts were 0.32 V off, where 0.25 was allowed and predicting no change gives 0.44. That supports a large change's direction, and not its size. The other quantities are unchecked. No measured shift was compared for Sn. Measured with Sr alone, in other stacks: the most negative of five caps of unknown dose (Kirsch et al., Applied Physics Letters, 2008), whose shifts were 0.25 to 0.6 V in size (Sivasubramani et al., VLSI Symposium 2007).", "limits": "There is no silicon channel, gate metal or fixed charge, and the layer was put at the interface by hand. The potentials have no explicit long-range electrostatics. PET-MAD's energies favour large dipoles more than r²SCAN's do, so it probably exaggerates differences between layers. The slab's free faces can set its gap. The melt's height is fixed by an assumed volume for each oxide, which the added thickness mostly repeats.", "note": "This is one small glass. Its step scatters from glass to glass by 0.6 to 1.2 V, depending on the layer, so only the mean of many is a prediction. A state's shares are as the DFT code divides it among the atoms, and another division would give other shares.", "zero_of_the_shifts": "The blank only adds HfO₂ to HfO₂, which should shift nothing, yet its vacuum step lies 0.26 ± 0.05 V from that of the stack with no layer, for an unknown cause. So the zero of these shifts is unsure by about that much, and those from the blank were mostly more negative than the measured ones.", "threshold_shift_of_all_cells_V": {"mean": -0.288, "standard_error": 0.073, "cells": 123, "mean_from_the_stack_with_no_layer": -0.022}, "r2SCAN": {"vacuum_step_hafnia_less_silica_eV": -1.753, "slab_gap_eV": 2.878, "highest_filled_state_shares": {"Si": 0.03, "O": 0.96, "Hf": 0.0, "Sn": 0.0, "Sr": 0.0}, "lowest_empty_state_shares": {"Si": 0.03, "O": 0.58, "Hf": 0.04, "Sn": 0.34, "Sr": 0.01}, "threshold_shift_V": 0.791, "largest_force_left_eV_per_angstrom": 0.211, "dopants": {"Sn": {"effective_coordination_number": 5.14, "oxygen_bond_angstrom": 2.039, "share_of_its_oxygens_on_Si": 0.57, "share_of_its_oxygens_on_Hf": 0.46}, "Sr": {"effective_coordination_number": 6.51, "oxygen_bond_angstrom": 2.676, "share_of_its_oxygens_on_Si": 0.62, "share_of_its_oxygens_on_Hf": 0.54}}, "Si_O_Si_bridges": 38, "oxygens_on_one_Si": 20, "O_O_bonds": 0}, "structure_from_the_learned_potentials": {"cell_angstrom": [10.5, 10.5, 29.0], "elements": "Si O Si O O Si Si O Si O O O O Si O Si O O O O Si O Si O O Si Si Si O O O O Si O O Si O O O Si O O O Si O Si O O O O O O O Si Si O O O O O O O Si Si Si O Si O O Si O O Hf Hf Hf Hf Hf O O O Hf Hf O Hf Hf O O O O O O Hf O O O O O O Hf Hf O Hf O O O O O O Hf O O O Hf O Hf O Hf Hf O O O O O Hf O Hf O O O O O Hf Hf O Hf Hf O O O O O O O O Sn Sr O O Sn Sn O O O O O Sn O O Sn O O O O Sr Sn O", "tags": "1111001010010000000001011110000101010010101000101011001100011111111100112221222221112211211212121111121211121212221211212212121212211221211121221111111111111111111111", "positions_angstrom": [[7.05, 4.765, 8.996], [4.17, 10.354, 14.549], [1.22, 0.892, 12.032], [2.134, 10.319, 12.872], [0.617, 8.298, 5.681], [5.634, 7.336, 8.362], [4.85, 3.16, 10.598], [6.863, 6.361, 8.812], [7.748, 8.116, 14.802], [8.092, 10.269, 7.758], [0.619, 5.64, 5.817], [5.022, 8.035, 9.678], [3.835, 1.949, 5.191], [0.667, 4.243, 6.647], [4.625, 6.351, 7.536], [8.202, 0.136, 6.163], [4.425, 3.103, 7.432], [7.179, 9.641, 5.351], [0.771, 4.534, 8.246], [8.822, 2.155, 8.392], [4.677, 1.736, 8.271], [5.7, 4.142, 9.63], [8.435, 2.931, 7.025], [0.035, 8.877, 10.274], [5.856, 2.336, 11.567], [2.42, 7.019, 12.741], [3.52, 9.583, 13.278], [1.352, 7.004, 6.277], [7.817, 1.752, 6.04], [5.42, 7.312, 5.19], [9.778, 3.491, 6.325], [1.202, 0.636, 10.394], [3.579, 0.453, 5.834], [0.062, 3.58, 11.038], [2.006, 3.444, 6.214], [3.792, 8.52, 10.591], [9.753, 10.49, 5.683], [1.272, 7.04, 7.911], [3.212, 7.202, 11.345], [5.799, 8.831, 5.756], [4.303, 9.487, 11.822], [2.869, 7.014, 5.729], [2.219, 5.44, 13.172], [7.788, 0.97, 8.806], [6.238, 1.427, 8.595], [0.658, 9.84, 6.179], [9.673, 6.496, 9.362], [2.009, 0.063, 5.624], [8.23, 4.424, 10.018], [0.725, 9.852, 7.788], [7.896, 0.891, 10.425], [10.252, 0.777, 12.681], [3.978, 0.544, 7.412], [3.627, 3.347, 6.037], [3.827, 6.5, 16.301], [2.643, 9.15, 9.621], [5.976, 8.555, 7.349], [4.214, 4.76, 5.438], [7.401, 4.099, 7.548], [4.005, 4.397, 19.943], [9.313, 5.627, 12.158], [4.026, 2.045, 9.72], [9.099, 4.195, 11.351], [0.627, 5.97, 8.933], [7.369, 1.752, 11.735], [3.791, 4.067, 11.384], [1.12, 9.757, 9.453], [2.36, 7.156, 16.234], [4.566, 9.791, 5.273], [4.319, 6.324, 5.933], [1.958, 2.312, 12.471], [1.344, 5.855, 10.412], [6.778, 4.34, 22.279], [9.365, 2.587, 23.377], [4.115, 9.589, 23.37], [5.188, 6.087, 19.661], [9.368, 9.586, 23.375], [8.218, 0.84, 23.803], [5.369, 6.088, 21.794], [2.647, 6.089, 21.99], [1.531, 4.34, 22.281], [6.517, 5.887, 15.837], [6.316, 9.255, 18.048], [10.264, 2.541, 19.752], [9.364, 6.086, 23.376], [5.409, 4.342, 23.754], [9.25, 7.882, 19.945], [5.014, 7.628, 16.164], [0.159, 7.842, 23.743], [9.215, 4.257, 19.882], [1.064, 2.795, 18.185], [1.532, 7.84, 22.273], [6.556, 2.728, 18.388], [8.217, 4.34, 23.805], [3.933, 7.851, 19.668], [0.158, 4.335, 23.751], [9.13, 8.646, 14.106], [1.251, 0.883, 20.032], [2.342, 7.852, 18.369], [2.43, 0.833, 18.255], [3.96, 0.802, 19.734], [6.78, 7.835, 22.275], [3.767, 5.977, 17.92], [2.644, 2.592, 21.993], [6.48, 0.71, 19.975], [0.836, 3.783, 15.408], [1.244, 5.974, 18.244], [0.12, 2.582, 21.795], [5.057, 2.581, 19.655], [7.899, 6.086, 21.983], [6.51, 7.774, 20.112], [5.366, 2.598, 21.794], [6.782, 0.84, 22.275], [2.644, 9.59, 21.982], [10.252, 9.669, 19.67], [5.408, 0.841, 23.742], [7.539, 0.845, 18.137], [5.078, 9.578, 19.622], [8.218, 7.832, 23.803], [1.233, 4.321, 20.221], [7.894, 2.591, 21.988], [2.968, 7.843, 23.8], [8.826, 9.632, 18.123], [4.115, 2.591, 23.38], [1.26, 7.77, 20.11], [1.529, 0.839, 22.276], [8.288, 3.041, 12.155], [2.968, 0.838, 23.801], [7.954, 7.484, 16.312], [0.117, 9.591, 21.79], [5.409, 7.84, 23.746], [7.857, 7.836, 18.431], [7.812, 4.342, 18.35], [2.968, 4.343, 23.81], [4.117, 6.09, 23.379], [10.337, 6.066, 19.731], [5.367, 9.585, 21.787], [6.096, 0.895, 16.757], [9.161, 0.883, 19.893], [6.536, 4.515, 20.13], [0.124, 6.085, 21.796], [1.198, 9.535, 18.218], [0.158, 0.835, 23.749], [7.891, 9.587, 21.993], [0.042, 2.291, 16.382], [3.046, 2.545, 14.768], [9.174, 1.033, 15.67], [7.094, 6.792, 14.137], [2.467, 4.33, 18.607], [1.851, 4.154, 11.597], [4.524, 5.249, 15.534], [6.869, 9.452, 14.927], [7.351, 0.738, 12.972], [1.753, 1.166, 16.342], [3.722, 9.685, 17.722], [5.267, 9.702, 16.179], [9.052, 2.497, 17.865], [7.712, 4.464, 16.291], [8.907, 0.144, 13.957], [6.437, 6.05, 18.01], [9.0, 6.097, 18.213], [3.598, 2.694, 18.073], [0.864, 7.54, 12.76], [0.296, 6.087, 15.089], [10.238, 7.138, 11.179], [3.212, 8.026, 13.75]]}, "structure_after_r2SCAN": {"cell_angstrom": [10.5, 10.5, 29.0], "elements": "Si O Si O O Si Si O Si O O O O Si O Si O O O O Si O Si O O Si Si Si O O O O Si O O Si O O O Si O O O Si O Si O O O O O O O Si Si O O O O O O O Si Si Si O Si O O Si O O Hf Hf Hf Hf Hf O O O Hf Hf O Hf Hf O O O O O O Hf O O O O O O Hf Hf O Hf O O O O O O Hf O O O Hf O Hf O Hf Hf O O O O O Hf O Hf O O O O O Hf Hf O Hf Hf O O O O O O O O Sn Sr O O Sn Sn O O O O O Sn O O Sn O O O O Sr Sn O", "tags": "1111001010010000000001011110000101010010101000101011001100011111111100112221222221112211211212121111121211121212221211212212121212211221211121221111111111111111111111", "positions_angstrom": [[7.044, 4.769, 8.993], [4.337, 10.24, 14.189], [1.167, 0.848, 11.883], [2.11, 10.264, 12.668], [0.617, 8.298, 5.681], [5.634, 7.336, 8.362], [4.818, 3.191, 10.559], [6.863, 6.361, 8.812], [7.691, 7.457, 13.703], [8.092, 10.269, 7.758], [0.619, 5.64, 5.817], [5.031, 8.012, 9.659], [3.835, 1.949, 5.191], [0.667, 4.243, 6.647], [4.625, 6.351, 7.536], [8.202, 0.136, 6.163], [4.425, 3.103, 7.432], [7.179, 9.641, 5.351], [0.771, 4.534, 8.246], [8.822, 2.155, 8.392], [4.677, 1.736, 8.271], [5.678, 4.149, 9.593], [8.435, 2.931, 7.025], [0.058, 8.862, 10.273], [5.815, 2.401, 11.571], [2.362, 6.986, 12.632], [3.494, 9.528, 13.012], [1.352, 7.004, 6.277], [7.817, 1.752, 6.04], [5.42, 7.312, 5.19], [9.778, 3.491, 6.325], [1.13, 0.635, 10.263], [3.579, 0.453, 5.834], [0.034, 3.455, 10.934], [2.006, 3.444, 6.214], [3.738, 8.49, 10.454], [9.753, 10.49, 5.683], [1.272, 7.04, 7.911], [3.131, 7.208, 11.222], [5.799, 8.831, 5.756], [4.3, 9.502, 11.601], [2.869, 7.014, 5.729], [2.188, 5.403, 13.04], [7.788, 0.97, 8.806], [6.238, 1.427, 8.595], [0.658, 9.84, 6.179], [9.658, 6.504, 9.41], [2.009, 0.063, 5.624], [8.194, 4.426, 10.048], [0.725, 9.852, 7.788], [7.873, 0.891, 10.433], [10.226, 0.686, 12.646], [3.978, 0.544, 7.412], [3.627, 3.347, 6.037], [3.978, 5.881, 15.516], [2.628, 9.143, 9.486], [5.976, 8.555, 7.349], [4.214, 4.76, 5.438], [7.401, 4.099, 7.548], [4.203, 3.74, 19.084], [9.459, 5.475, 12.211], [4.02, 2.037, 9.714], [9.122, 4.129, 11.326], [0.612, 5.975, 8.955], [7.313, 1.788, 11.706], [3.751, 4.062, 11.35], [1.098, 9.724, 9.396], [2.531, 6.571, 15.537], [4.566, 9.791, 5.273], [4.319, 6.324, 5.933], [1.95, 2.231, 12.29], [1.322, 5.795, 10.411], [6.95, 3.708, 21.413], [9.537, 1.955, 22.512], [4.287, 8.957, 22.505], [5.388, 5.47, 18.807], [9.539, 8.954, 22.509], [8.39, 0.208, 22.937], [5.541, 5.456, 20.929], [2.819, 5.457, 21.124], [1.703, 3.708, 21.416], [6.635, 5.244, 14.918], [6.391, 8.395, 17.166], [10.465, 1.961, 18.903], [9.536, 5.454, 22.511], [5.581, 3.711, 22.888], [9.403, 7.21, 19.068], [5.17, 6.979, 15.29], [0.33, 7.21, 22.878], [9.393, 3.688, 19.008], [1.313, 2.088, 17.399], [1.703, 7.208, 21.408], [6.811, 2.123, 17.544], [8.389, 3.708, 22.94], [4.133, 7.234, 18.89], [0.33, 3.703, 22.886], [8.793, 8.196, 12.669], [1.419, 0.233, 19.21], [2.572, 7.26, 17.575], [2.562, 0.196, 17.435], [4.148, 0.209, 18.841], [6.952, 7.203, 21.41], [3.978, 5.378, 17.134], [2.816, 1.96, 21.128], [6.68, 0.07, 19.11], [0.985, 3.273, 14.841], [1.453, 5.323, 17.425], [0.292, 1.95, 20.93], [5.282, 1.936, 18.768], [8.071, 5.454, 21.118], [6.73, 7.119, 19.258], [5.537, 1.966, 20.928], [6.953, 0.208, 21.41], [2.816, 8.958, 21.116], [10.41, 9.012, 18.821], [5.579, 0.209, 22.877], [7.933, 0.333, 17.216], [5.303, 8.972, 18.772], [8.39, 7.201, 22.937], [1.416, 3.685, 19.363], [8.066, 1.959, 21.123], [3.14, 7.211, 22.935], [8.958, 8.952, 17.292], [4.287, 1.959, 22.514], [1.412, 7.156, 19.26], [1.701, 0.207, 21.41], [8.278, 3.014, 12.158], [3.14, 0.206, 22.936], [8.197, 6.823, 15.158], [0.289, 8.959, 20.924], [5.581, 7.208, 22.881], [8.03, 7.175, 17.53], [7.999, 3.758, 17.456], [3.139, 3.711, 22.945], [4.288, 5.458, 22.514], [10.52, 5.447, 18.865], [5.539, 8.953, 20.921], [6.391, 0.18, 16.04], [9.365, 0.285, 18.948], [6.732, 3.921, 19.247], [0.296, 5.453, 20.931], [1.349, 8.908, 17.383], [0.33, 0.203, 22.884], [8.063, 8.955, 21.128], [0.235, 1.637, 15.508], [3.476, 2.174, 14.323], [9.267, 0.224, 15.254], [6.845, 6.219, 13.141], [2.666, 3.683, 17.758], [1.8, 4.112, 11.511], [4.635, 4.579, 14.78], [6.972, 8.864, 14.104], [7.212, 0.766, 12.935], [1.897, 0.518, 15.53], [3.875, 9.025, 16.949], [5.412, 9.076, 15.462], [9.294, 2.022, 17.008], [7.859, 3.852, 15.383], [8.705, -0.329, 13.433], [6.651, 5.446, 17.102], [9.266, 5.5, 17.214], [3.835, 2.104, 17.121], [0.841, 7.524, 12.75], [0.192, 5.516, 14.805], [10.092, 7.195, 11.246], [3.24, 8.015, 13.558]]}, "run_times": ["melt and quench of 2 cells with the learned potential PET-MAD, 64 runs (166 atoms): 2,169 to 5,450 s each on 4 vCPUs (AMD EPYC, Intel Xeon).", "r²SCAN relaxation, 127 runs (166 atoms): 110 to 1,096 s each on 16 vCPUs (AMD EPYC, Intel Xeon).", "HSE06 single point, 4 runs (166 atoms): 696 to 1,161 s each on 16 vCPUs (Intel Xeon)."]}